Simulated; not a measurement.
{"formula": "Ac2Mn2O3Se2", "space_group": "I4/mmm", "property": "band gap", "method": {"name": "HSE06, without phonons or spin–orbit coupling, but for the values that name the coupling", "program": "dft", "known_error": "In our tests on eight chalcogenides of divalent manganese, HSE06 missed the measured gap by 0.3 eV on average, and was about 1 eV too narrow in the one oxide."}, "notes": ["Whether the gap is direct is judged in the zone of the magnetic cell, which is twice as large as the crystal's primitive cell and folds its bands.", "Excitations within a partly filled d shell can absorb light far below this gap.", "That is with the moments along c, and is only an estimate, since a magnet's band edges may be other states in the two methods.", "The remaining notes are on the crystal's structure and ground state.", "r²SCAN can choose the wrong magnetic order, or give one to a crystal that really has none."], "values": {"band_gap_eV": 2.68, "gap_type": "indirect", "least_direct_gap_eV": 3.16, "band_gap_with_spin_orbit_eV": 2.68}, "structure": {"cell": {"a": 4.189, "c": 19.554}, "sites": [["Mn", "4c", 0, 0.5, 0], ["Ac", "4e", 0, 0, 0.1837], ["O", "2a", 0, 0, 0], ["O", "4d", 0, 0.5, 0.25], ["Se", "4e", 0, 0, 0.4047]], "relaxed_in": "r²SCAN", "starting_structure": "a guess, made by putting other elements into another crystal's structure, and relaxing or resizing it with learned potentials"}, "ground_state": {"method": "r²SCAN", "program": "dft", "energy_above_hull_meV_per_atom": 0, "band_gap_eV": 1.48, "band_gap_with_spin_orbit_eV": 1.48, "magnetic_order": "antiferromagnetic"}, "notes_on_the_results": {"notes": ["Spin–orbit coupling doesn't change the gap in r²SCAN on this structure, and so is taken not to change HSE06's."]}, "run_times": {"this_property": ["HSE06 single point with band energies (18 atoms, 16 k-points, bands at 1 k-point, spin-polarised): 31 s on 32 vCPUs (Intel Xeon)."]}}